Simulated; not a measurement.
{"formula": "CdV2O(PO4)2", "space_group": "Pnma", "property": "magnetic ground state among collinear orders", "method": {"name": "r²SCAN+U (U = 1 eV on V)", "program": "dft", "known_error": "On oxides and halides with a U in our tests, it told rightly whether a magnet has a net moment or is an antiferromagnet in 158 of 184, missed measured ordered moments by 0.3 μB on average, and gave an order to 10 of 11 that really have none. Its competing phases and elements may have used any of our builds. Put on one zero, their energies agreed within 0.13 meV per atom in nine of ten, but about one magnetic run in fifty ended in another state."}, "notes": ["The moments are spins alone, and a site's is that within a sphere whose radius is about 0.4 of its atom's shortest bond.", "A label such as V1 counts that element's sites, in the structure's order.", "In our tests on oxides, the gap in r²SCAN with a U missed measured ones by 0.5 eV on average, and was about as often too wide as too narrow."], "caution": "Some of these results are doubtful; see the notes after them.", "structure": {"cell": {"a": 14.393, "b": 6.315, "c": 7.25}, "sites": [["Cd", "4c", 0.2217, 0.25, 0.1236], ["V", "4a", 0, 0, 0], ["V", "4c", 0.1223, 0.25, 0.6512], ["P", "4c", 0.3074, 0.25, 0.6093], ["P", "4c", 0.4319, 0.25, 0.1288], ["O", "4c", 0.0005, 0.25, 0.5248], ["O", "4c", 0.0504, 0.25, 0.8733], ["O", "4c", 0.2349, 0.25, 0.4519], ["O", "4c", 0.2473, 0.25, 0.786], ["O", "4c", 0.481, 0.25, 0.3184], ["O", "8d", 0.1315, 0.5486, 0.1035], ["O", "8d", 0.1355, 0.5593, 0.6235]], "relaxed_in": "r²SCAN+U (U = 1 eV on V)", "starting_structure": "a measured one from the Crystallography Open Database"}, "values": {"magnetic_order": "ferromagnetic", "kind_of_order_is_decided_in_this_method": false, "net_moment_μB_per_formula_unit": 4.0, "magnetisation_T": 0.28, "site_moments_μB": {"V1": 1.59, "V2": 1.48, "O2": -0.06}, "list_of_orders": [{"order": "parallel spins", "energy_meV_per_magnetic_atom": 0}, {"order": "spins opposed in none of the V1–V1 pairs at 3.16 Å, none of the V1–V2 pairs at 3.46 Å, all of the V2–V2 pairs at 5.21 Å and half of the V1–V2 pairs at 5.77 Å", "energy_meV_per_magnetic_atom": 0.3}, {"order": "spins opposed in none of the V1–V1 pairs at 3.16 Å, none of the V1–V2 pairs at 3.46 Å, none of the V2–V2 pairs at 5.21 Å and all of the V1–V2 pairs at 5.77 Å", "energy_meV_per_magnetic_atom": 0.8}, {"order": "spins opposed in all of the V1–V1 pairs at 3.16 Å, half of the V1–V2 pairs at 3.46 Å, none of the V2–V2 pairs at 5.21 Å and half of the V1–V2 pairs at 5.77 Å", "energy_meV_per_magnetic_atom": 19.7}]}, "ground_state": {"method": "r²SCAN+U", "program": "dft", "energy_above_hull_meV_per_atom": 0}, "notes_on_the_results": {"notes": ["By their coarse meshes of k-points, the list's energies can be several meV off.", "The magnetic order is undecided, since the lowest states are too close to rank with confidence. One of them has opposed spins and no net moment, and the values are for another.", "This is the lowest state found from 34 collinear starts. The list's distances and energies, per V, are from rougher runs with fewer k-points, on the structure relaxed from parallel spins. With the full k-points, and relaxed only where that promised a gain, the best other state lies 0.3 meV per V higher. The gap depends on the order: in r²SCAN+U and on the same k-points, another state, with opposed spins and no net moment, has a gap that is 0.17 eV wider. The list leaves out further states, from +7.0 up.", "The electrons with a U may settle in several states, and this is the lowest that a search found in this cell."]}}